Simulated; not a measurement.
{"material": "amorphous As₃₄S₃₄Se₃₂", "family": "infrared chalcogenide glasses", "design": {"base": "Se", "second": "S", "second_percent": 34, "third": "As", "third_percent": 34, "fourth": null, "fourth_percent": 0}, "nominal_atomic_percent": {"As": 34.0, "S": 34.0, "Se": 32.0}, "method": "One cell of this glass, which learned potentials quenched from the melt and DFT then relaxed. One cell's values scatter about the glass's. The melts were cooled under a load, which was chosen to bring six trial glasses near their measured densities. So fast a quench leaves more disorder than a real glass has, and the composition may really crystallise or unmix. VASP then calculated the cells in r²SCAN+rVV10 at one k-point, without spin. A cell counts as relaxed if no force is over 0.15 eV/Å. A learned potential proposes how the ions follow a strain or a field, and directions in which it slides are pinned. That can leave one cell's modulus a fifth too high. The moduli are Voigt's averages, an upper bound. Neighbours are counted within 0.4 Å of the sum of their covalent radii but not across four-membered rings, and their means are over the atoms. The mean bond length averages each kind of bond's median. The formation energy is from the elements' crystals and molecules, whose runs had their own cutoff and k-meshes, with no correction. The electrons' responses are plain r²SCAN's. The spectrum is of independent electrons on a finer mesh, with the empty bands raised by HSE06's shift. Tauc's line is fitted where α is 100,000 to 400,000 per cm. The index is at 1550 nm, from that spectrum alone. The index leaves out the defects' absorption, below the Tauc gap or under 0.25 eV in r²SCAN. A nearly gapless cell's index can be a fifth from the others'.", "check_against_measurements": {"summary": "Against measurements on chalcogenide films and glasses, this method's mean error, and its root-mean-square error in a change, were: density 3% low and 4% (32 cases, and 1 with no value); Young's modulus 14% low and 20% (32 cases); index 7% high and 11% (18 cases); dielectric constant κ 4% high and 24% (8 cases, and 2 with no value); Tauc gap 22% low and 29% (27 cases). Over amorphous materials of all sorts, they were 1% high and 2% for 50 bond lengths, and 1% high and 13% for 53 coordination numbers. Between like materials the Tauc gap did no better than predicting no change. There were too few cases to judge dielectric constant κ. No formation energy or thermal conductivity was compared.", "properties": {"density": {"bar": "met", "least_change_taken_as_resolved": "10%"}, "Young's modulus": {"bar": "missed, with an error in a change of 20%, against a bar of 13% and 44% for predicting no change", "least_change_taken_as_resolved": "22%"}, "refractive index": {"bar": "missed, with an error in a change of 11%, against a bar of 3.5% and 22% for predicting no change", "least_change_taken_as_resolved": "13%"}, "mean bond length": {"bar": "missed, with an error in a change of 2.7% among films, against a bar of 2% and 22% for predicting no change", "least_change_taken_as_resolved": "4%"}, "mean coordination number": {"bar": "missed, with an error in a change of 13% (15% among films), against a bar of 10% and 69% for predicting no change", "least_change_taken_as_resolved": "17%"}}, "failed": {"Tauc gap, between like materials": "an error in a change of 29%, against a bar of 9% and 24% for predicting no change"}}, "atoms_in_the_cell": {"As": 34, "S": 34, "Se": 32}, "density_g_per_cm3": 3.637, "youngs_modulus_gpa": 13.739, "mean_coordination": 2.34, "mean_bond_length_angstrom": 2.333, "formation_energy_ev_per_atom": -0.032, "bulk_modulus_gpa": 12.284, "shear_modulus_gpa": 5.229, "failures": [], "structure_from_the_learned_potential": {"cubic_cell_side_angstrom": 14.061, "positions_angstrom": {"As": [[11.714, 4.385, 2.207], [0.689, 2.0, 10.959], [1.906, 11.084, 9.542], [5.547, 8.669, 0.641], [3.032, 3.437, 12.716], [1.934, 1.677, 2.194], [11.765, 8.801, 13.473], [8.427, 13.837, 3.516], [5.282, 2.666, 2.11], [13.309, 11.678, 11.84], [10.821, 7.251, 6.74], [9.268, 13.539, 7.094], [3.74, 13.269, 7.429], [1.268, 7.714, 8.983], [4.547, 4.322, 6.361], [12.324, 12.043, 5.647], [6.223, 12.004, 5.762], [10.517, 13.619, 12.772], [3.539, 13.147, 1.201], [11.692, 7.962, 2.883], [5.184, 13.783, 12.207], [1.353, 7.782, 2.934], [11.108, 3.966, 5.519], [7.22, 4.417, 4.152], [5.125, 4.551, 9.622], [14.017, 8.801, 6.244], [6.464, 7.132, 11.774], [11.36, 2.978, 13.341], [1.149, 12.884, 4.582], [9.798, 7.629, 10.66], [8.947, 4.473, 8.033], [10.094, 10.283, 8.279], [9.243, 10.391, 2.852], [1.49, 5.595, 5.829]], "S": [[5.906, 13.846, 7.1], [6.128, 9.735, 3.56], [3.562, 0.357, 3.1], [2.325, 9.04, 10.439], [6.31, 13.014, 3.731], [9.882, 5.908, 5.154], [9.905, 1.358, 13.974], [8.758, 9.034, 1.122], [12.644, 7.367, 0.934], [13.555, 6.592, 5.625], [3.196, 3.554, 2.142], [2.909, 5.494, 11.722], [6.137, 1.708, 11.572], [3.735, 5.52, 8.143], [5.73, 10.64, 1.736], [9.233, 1.192, 9.886], [8.589, 7.188, 12.524], [2.95, 2.125, 10.879], [9.539, 2.777, 6.627], [2.068, 8.569, 7.006], [2.513, 9.685, 3.341], [6.139, 5.787, 5.623], [2.71, 6.435, 4.121], [10.559, 2.942, 3.557], [12.951, 2.96, 0.942], [0.387, 11.893, 6.502], [8.419, 11.792, 8.256], [0.724, 3.674, 4.802], [5.976, 2.538, 4.354], [9.481, 12.523, 5.042], [11.521, 10.187, 2.582], [2.243, 0.672, 0.158], [6.045, 9.218, 10.939], [2.34, 7.054, 0.954]], "Se": [[8.871, 3.342, 10.222], [13.869, 1.536, 7.288], [0.697, 5.328, 11.599], [9.299, 7.418, 2.547], [9.87, 10.065, 10.674], [6.81, 6.337, 9.524], [5.889, 3.016, 7.908], [12.823, 13.447, 13.446], [10.073, 4.628, 0.482], [5.78, 13.763, 0.454], [4.168, 11.895, 9.364], [11.206, 0.628, 10.691], [3.835, 11.564, 5.709], [8.796, 8.433, 7.35], [1.77, 2.188, 6.015], [13.204, 8.865, 8.541], [13.908, 9.876, 13.299], [5.469, 3.252, 12.992], [11.614, 13.307, 7.596], [6.265, 4.902, 1.935], [12.984, 13.668, 3.981], [1.552, 12.362, 11.578], [0.97, 11.208, 2.801], [11.925, 7.175, 11.67], [3.209, 8.773, 14.014], [0.625, 0.374, 9.135], [6.665, 10.595, 12.602], [0.154, 3.994, 9.715], [7.173, 12.591, 11.467], [9.231, 12.514, 1.678], [5.596, 7.64, 2.883], [11.127, 5.494, 8.392]]}}, "structure_relaxed_by_dft": {"cubic_cell_side_angstrom": 14.119, "positions_angstrom": {"As": [[11.618, 4.286, 2.257], [0.818, 2.069, 11.086], [1.849, 11.226, 9.708], [5.527, 8.608, 0.552], [3.279, 3.405, 12.748], [1.853, 1.63, 2.317], [11.863, 8.992, 13.642], [8.403, 13.781, 3.249], [5.151, 2.678, 2.126], [13.474, 11.76, 12.135], [10.845, 7.299, 6.853], [9.207, 13.663, 6.883], [3.668, 13.174, 7.354], [1.076, 7.877, 9.135], [4.581, 4.287, 6.35], [12.359, 12.207, 5.607], [6.189, 11.941, 5.665], [10.561, 13.578, 12.741], [3.562, 13.222, 1.221], [11.757, 7.832, 2.952], [5.276, 13.629, 12.299], [1.293, 7.979, 2.951], [11.259, 4.038, 5.618], [7.142, 4.589, 3.977], [5.319, 4.525, 9.578], [14.063, 8.953, 6.301], [6.773, 7.109, 11.678], [11.208, 2.882, 13.434], [1.213, 12.997, 4.781], [10.126, 7.938, 10.575], [9.127, 4.403, 8.109], [10.106, 10.485, 8.163], [9.246, 10.273, 2.851], [1.511, 5.744, 5.9]], "S": [[5.79, 13.815, 6.973], [6.073, 9.722, 3.495], [3.555, 0.334, 3.156], [2.152, 9.167, 10.617], [6.291, 12.925, 3.603], [9.82, 5.86, 5.406], [9.758, 1.2, 13.931], [8.818, 8.788, 1.216], [12.494, 7.295, 0.877], [13.61, 6.697, 5.821], [3.063, 3.541, 2.321], [3.132, 5.481, 11.779], [6.152, 1.492, 11.475], [3.799, 5.427, 8.173], [5.804, 10.603, 1.627], [9.219, 1.122, 9.836], [8.915, 7.279, 12.371], [3.079, 2.115, 10.908], [10.027, 2.671, 6.942], [2.002, 8.698, 7.212], [2.472, 9.894, 3.044], [6.055, 5.855, 5.533], [2.658, 6.665, 4.186], [10.542, 2.95, 3.757], [12.741, 2.759, 1.01], [0.278, 12.01, 6.64], [8.364, 11.917, 8.078], [0.707, 3.815, 4.894], [6.09, 2.592, 4.255], [9.586, 12.673, 4.839], [11.56, 10.051, 2.713], [2.196, 0.665, 0.256], [6.232, 9.163, 10.87], [2.246, 7.102, 0.981]], "Se": [[8.834, 3.257, 10.269], [13.94, 1.784, 7.447], [0.92, 5.346, 11.845], [9.332, 7.287, 2.753], [10.002, 10.364, 10.597], [7.002, 6.318, 9.408], [6.068, 3.043, 7.818], [12.864, 13.67, 13.497], [9.887, 4.451, 0.593], [5.809, 13.89, 0.483], [4.131, 11.929, 9.388], [11.188, 0.59, 10.667], [3.848, 11.392, 5.662], [8.838, 8.535, 7.432], [1.749, 2.303, 6.055], [13.125, 9.09, 8.565], [14.015, 10.09, 13.764], [5.74, 3.05, 12.935], [11.525, 13.466, 7.496], [6.048, 4.945, 1.781], [13.173, 13.89, 4.045], [1.623, 12.492, 11.772], [0.842, 11.428, 2.942], [12.258, 7.619, 11.665], [3.142, 8.696, 13.981], [0.589, 0.498, 9.209], [6.796, 10.446, 12.64], [0.274, 4.11, 9.916], [7.301, 12.484, 11.592], [9.288, 12.328, 1.548], [5.489, 7.615, 2.747], [11.22, 5.603, 8.565]]}}, "run_times": ["melt and quench on a learned NEP in LAMMPS, and an anneal on PET-MAD-S 1.6, 6 runs (100 atoms): 770 to 1,305 s each on 4 vCPUs (AMD EPYC, Intel Xeon).", "r²SCAN+rVV10 relaxation in VASP, 6 runs (100 atoms): 629 to 2,276 s each on 16 vCPUs (AMD EPYC, Intel Xeon).", "r²SCAN response to a field in VASP, with no result, 2 runs: 111 to 137 s each on 16 vCPUs (AMD EPYC, Intel Xeon).", "r²SCAN+rVV10 elastic constants in VASP, 6 runs (100 atoms): 761 to 1,337 s each on 16 vCPUs (AMD EPYC, Intel Xeon).", "HSE06 levels in VASP, 4 runs (100 atoms): 229 to 1,795 s each on 16 vCPUs (AMD EPYC, Intel Xeon).", "r²SCAN optical spectrum in VASP, 4 runs (100 atoms): 367 to 949 s each on 16 vCPUs (AMD EPYC, Intel Xeon).", "r²SCAN response to a field in VASP, 2 runs (100 atoms): 1,091 to 1,619 s each on 16 vCPUs (AMD EPYC, Intel Xeon).", "r²SCAN+rVV10 force constants in VASP, 2 runs (100 atoms): 450 to 1,255 s each on 16 vCPUs (AMD EPYC)."]}